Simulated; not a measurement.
{"formula": "Cs2AgPdBr5", "space_group": "P4/mmm", "property": "effective masses", "method": {"name": "r²SCAN+rVV10 without spin–orbit coupling or phonons, as the bare bands' conductivity masses, averaged over each edge's carriers at 300 K", "program": "The DFT code and BoltzTraP2 26.3.1"}, "notes": ["A carrier's mass is the harmonic mean over directions.", "The distance to the next band is the least at one k-point, among the states within 0.1 eV of the edge.", "The remaining notes are on the crystal's structure and ground state.", "r²SCAN+rVV10 puts Cu's and Ag's filled d levels too high, so such a compound's gap is typically 1 to 2 eV too narrow, and can close."], "caution": "Some of these results are doubtful; see the notes after them.", "structure": {"cell": {"a": 7.624, "c": 5.177}, "sites": [["Cs", "2e", 0, 0.5, 0.5], ["Ag", "1a", 0, 0, 0], ["Pd", "1c", 0.5, 0.5, 0], ["Br", "1b", 0, 0, 0.5], ["Br", "4j", 0.2717, 0.2717, 0]], "relaxed_in": "r²SCAN+rVV10", "starting_structure": "a calculated one from the Open Quantum Materials Database"}, "values": {"electron_mass_mₑ": 0.35, "electron_masses_by_direction_mₑ": {"in the ab plane": 0.33, "along c": 0.37}, "electron_density_of_states_mass_mₑ": 0.34, "effective_density_of_conduction_states_at_300_K_per_cm3": 5e+18, "conduction_bottom_at": "M", "distance_to_the_next_conduction_band_eV": 4.37, "hole_mass_mₑ": 0.4, "hole_masses_by_direction_mₑ": {"in the ab plane": 0.33, "along c": 0.69}, "hole_density_of_states_mass_mₑ": 0.77, "effective_density_of_valence_states_at_300_K_per_cm3": 1.7e+19, "valence_top_at": "R", "distance_to_the_next_valence_band_eV": 0.44}, "ground_state": {"method": "r²SCAN+rVV10", "program": "dft", "energy_above_hull_meV_per_atom": 8, "magnetic_order": "none"}, "notes_on_the_results": {"notes": ["The gap of these bands, 0.37 eV, is well under HSE06's with spin–orbit coupling, 1.04, so their edges may be other states than the real ones, or have other shapes."], "on_the_method": {"known_error": "These bands' gap is far from HSE06's, which our tests don't cover, and a light band's mass can then be off by a factor of two or more."}}, "run_times": {"this_property": ["r²SCAN+rVV10 single point with band energies (9 atoms, 72 k-points, bands at 30 k-points): 18 s on 4 vCPUs (Intel Xeon).", "r²SCAN+rVV10 single point with band energies, 5 runs (9 atoms, 72 k-points): from 7 s (bands at 170 k-points) to 16 s (bands at 320 k-points) on 16 vCPUs, summing to 55 s.", "BoltzTraP2, band interpolation and Boltzmann transport (9 atoms, 4 bands, 436 irreducible k-points): 12 s on 4 vCPUs (AMD EPYC).", "Together these used 17 vCPU-minutes."]}}